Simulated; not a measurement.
{"formula": "Zr3Fe2Co", "space_group": "Cmmm", "property": "orbital make-up of the electronic states", "method": {"name": "r²SCAN, with Löwdin's projections of the states", "program": "our DFT code", "known_error": "In our tests on 61 crystals, our DFT code and VASP agreed within 0.05 eV on a centre and 1 point on a share nine times in ten, but another choice of orbitals often changes a share by 10 to 60% of itself, and typically moves a centre by 0.1 eV, or by 0.3 for an early metal's d and 0.7 for a metal's p."}, "notes": ["Our DFT code projects the states on free atoms' orbitals, made orthogonal by Löwdin's method, and our own script averages over energy, so counts and shares are approximate.", "A shell's centre is the mean energy of the middle 80% of its filled states, over all its element's atoms, and its marks are the means around their 10% and 90% points. Its count includes its share of the bonds, so a formally empty shell has one too.", "Energies are from the Fermi level, and states are counted down to −12 eV, or −17 for Zr 4d. A shell may have gaps between its marks, so its centre is a mean and needn't be a level. Weight in a distant band can pull a mark far out, and the centre too.", "Densities of states are of both spins, and are converged to about 5%, except beside narrow peaks and in dips. Those at the Fermi level are averaged over about 0.1 eV, so beside a steep edge they take in its tail.", "The rest of the states lies in shells that aren't named, such as most elements' outer s, or in no orbital, as between the atoms. Most metals' empty p shells aren't projected on, so their neighbours' counts and shares take in part of that weight.", "The remaining notes are on the crystal's structure and ground state.", "r²SCAN puts the magnetic metals Cr, Fe and Co too low in energy beside many of their compounds, so one that has been made can seem unstable, most of all where that element is among its competing phases.", "r²SCAN can give a metal moments that are too large, or that the real one lacks, and can choose the wrong order."], "values": {"filled_shells": {"Zr 4d": {"electrons_per_atom": 3.2, "centre_eV": -2.16, "lower_mark_eV": -3.8, "upper_mark_eV": -0.6}, "Fe 3d": {"electrons_per_atom": 6.9, "centre_eV": -1.57, "lower_mark_eV": -2.9, "upper_mark_eV": -0.4}, "Co 3d": {"electrons_per_atom": 7.8, "centre_eV": -2.23, "lower_mark_eV": -3.5, "upper_mark_eV": -1.1}}, "states_at_the_fermi_level_per_eV_per_atom": 0.65, "mean_states_per_eV_per_atom_in_ranges_from_the_fermi_level": {"−1.5 to 0 eV": 1.34, "−0.3 to 0 eV": 0.86, "0 to 0.3 eV": 0.54, "0 to 1.5 eV": 0.69}, "shares_at_the_fermi_level_percent": {"Fe 3d": 41, "Zr 4d": 31, "Co 3d": 7, "the rest": 21}, "states_at_the_fermi_level_per_eV_per_atom_of_its_element": {"Zr 4d": 0.4, "Fe 3d": 0.8, "Co 3d": 0.28}}, "structure": {"cell": {"a": 4.528, "b": 13.582, "c": 3.197}, "sites": [["Zr", "2a", 0, 0, 0], ["Zr", "4i", 0, 0.3321, 0], ["Fe", "4j", 0, 0.1657, 0.5], ["Co", "2c", 0.5, 0, 0.5]], "relaxed_in": "r²SCAN", "starting_structure": "a calculated one from the Alexandria database"}, "ground_state": {"method": "r²SCAN", "program": "our DFT code", "energy_above_hull_meV_per_atom": 78, "magnetic_order": "ferromagnetic"}, "notes_on_the_results": {"notes": ["Within 1.5 eV of the Fermi level the density of states, per eV and atom and averaged over about 0.1 eV, is highest (2.38) at the lower end of that range. Within 1.5 eV of the Fermi level it is lowest (0.51) at +0.25 eV."]}, "run_times": {"this_property": ["Our DFT code, r²SCAN single point with density of states (6 atoms, 704 k-points, 4,725-point k-mesh for the density of states, spin-polarised): 67 s on 16 vCPUs (Intel Xeon)."]}}